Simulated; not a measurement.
{"formula": "RbPSe6", "space_group": "Pca2_1", "property": "relaxed structure and ground state", "method": {"name": "AM05", "program": "VASP 6.6.1", "in_general": "The crystal is relaxed with density functional theory in VASP, a plane-wave PAW code, using AM05, a GGA functional, with spin. DFT starts from a learned potential's guess (PET-MAD or PET-OMat) where that lies near the starting structure, and from the starting structure too where the guess goes far. A few collinear magnetic orders are tried wherever a moment survives, and the relaxation keeps the starting symmetry unless such an order lowers it. All this is at 0 K, for perfectly ordered crystals, without zero-point energy, spin–orbit coupling, a Hubbard U or long-range dispersion forces. VASP gives the energies, forces and stresses, and our own optimiser moves the atoms and the cell, with the stress corrected for the finite cutoff."}, "values": {"volume_Å3_per_atom": 30.86, "density_g_per_cm3": 3.97, "formation_energy_eV_per_atom": -0.354, "band_gap_eV": 1.94, "least_direct_gap_eV": 1.95, "magnetic_order": "none"}, "structure": {"cell": {"a": 12.27, "b": 7.012, "c": 11.479}, "sites": [["Rb", "4a", 0.1264, 0.1843, 0], ["P", "4a", 0.1699, 0.7928, 0.3202], ["Se", "4a", 0.0934, 0.6924, 0.1472], ["Se", "4a", 0.0919, 0.2631, 0.6889], ["Se", "4a", 0.122, 0.0847, 0.3536], ["Se", "4a", 0.1301, 0.9484, 0.6095], ["Se", "4a", 0.1457, 0.5918, 0.4614], ["Se", "4a", 0.1501, 0.7597, 0.7834]], "relaxed_in": "AM05", "starting_structure": "a measured one from the Crystallography Open Database", "before_relaxation": {"space_group": "Pca2_1", "cell": {"a": 11.776, "b": 6.858, "c": 11.46}, "sites": [["Rb", "4a", 0.1322, 0.19, 0], ["P", "4a", 0.166, 0.7753, 0.3067], ["Se", "4a", 0.0851, 0.679, 0.1334], ["Se", "4a", 0.103, 0.256, 0.6888], ["Se", "4a", 0.126, 0.0779, 0.3351], ["Se", "4a", 0.1291, 0.9362, 0.6114], ["Se", "4a", 0.1344, 0.5654, 0.4426], ["Se", "4a", 0.1461, 0.7378, 0.7781]]}}, "measured": ["Measured at an unlisted temperature: a = 11.776 Å, b = 6.858 Å and c = 11.460 Å (Chung et al., Inorganic Chemistry, 2004; COD 4310931). The relaxed volume is 6.7% larger. In the measured cell, the relaxed fractional coordinates put every atom within 0.26 Å of its measured place."], "notes_on_the_results": {"notes": ["Relaxed RbPSe₆: space group Pca2_1, 32 atoms in the primitive cell, 30.86 Å³ per atom, 3.97 g/cm³", "Neighbours: Rb has 12 Se at 3.51 to 4.12 Å [4 more Se at 4.66 to 4.78 Å]. P has 4 Se at 2.16 to 2.31 Å. Se1 has 1 P at 2.31 Å, 1 Se at 2.34 Å (P–Se–Se 100°) and 2 Rb at 3.86 and 3.96 Å. Se2 has 2 Se at 2.34 and 2.43 Å (103° apart) and 2 Rb at 3.64 and 4.12 Å. Se3 has 1 P at 2.16 Å and 3 Rb (1 at 3.58, 1 at 3.96 and 1 at 4.12 Å). Se4 has 2 Se at 2.41 and 2.43 Å (102° apart) and 2 Rb at 3.51 and 3.64 Å. Se5 has 1 P at 2.17 Å and 2 Rb at 3.71 and 4.02 Å. Se6 has 1 P at 2.26 Å, 1 Se at 2.41 Å (P–Se–Se 101°) and 1 Rb at 3.89 Å. The shortest Rb–P distance is 4.18 Å.", "Formation energy: −0.354 eV per atom, from bcc Rb (space group Im-3m), black P (space group Cmce; measured enthalpies usually start from red P or else from white P, which lies higher) and trigonal Se (space group P3_121).", "Magnetism: no moments survive from a start with parallel spins.", "Band gap (AM05): 1.94 eV, indirect, from a point near k = (0.49, 0.09, 0.34) to a point near k = (0.38, 0.14, 0.01). At their nearest, the two edges' k-points lie 0.20 Å⁻¹ apart. The least direct gap is 1.95 eV, at a point near k = (0.33, 0.13, 0.02). Here k is in the reciprocal axes of the conventional cell."]}, "run_times": {"this_calculation": ["The learned potential PET-MAD, first guess at the structure, which DFT may not use (32 atoms): 13 s on 4 vCPUs (AMD EPYC).", "VASP, AM05 single point (32 atoms, 8 k-points, spin-polarised, light settings): 1.8 min on 32 vCPUs (AMD EPYC).", "The learned potential PET-OMat, finite-difference Hessian to precondition DFT's relaxation, 2 runs (32 atoms): 11 to 12 s each on 4 vCPUs (AMD EPYC).", "VASP, AM05 relaxation, 2 runs (32 atoms): 7.6 min (24 k-points, 3 steps) and 12 min (8 k-points, 7 steps) on 32 vCPUs (AMD EPYC).", "VASP, AM05 single point with band energies (32 atoms, 12 k-points, bands at 183 k-points): 19 min on 32 vCPUs (AMD EPYC).", "Together these used 22 vCPU-hours."]}}